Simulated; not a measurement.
{"formula": "CsNO2", "space_group": "P3_121", "property": "point defect", "of": {"defect": "Cs vacancy"}, "method": {"name": "HSE06 supercell at one k-point, with the atoms held where r²SCAN left them after a search in PBEsol, and corrected for its size", "program": "VASP 6.6.1, with our DFT code for the band gap and the permittivities, and pydefect 0.10.1 for the correction", "known_error": "This sort of defect wasn't checked systematically, but donors' levels deeper than 0.1 eV were 0.3 eV from measured ones on average, and anion vacancies' 0.5 eV; it binds localised holes less deeply than our study in r²SCAN, by up to 2 eV in the widest gaps."}, "notes": ["Charges from +1 to −1 were calculated, in a supercell of 48 atoms whose images lie 9.9 Å apart. There, at one mean-value k-point, away from Γ, VASP relaxed six defect structures with PBEsol, and then, with r²SCAN, the best at each charge that the defect held. A relaxation stops, often at its first step in the second functional, once it is predicted to gain under 4 meV more in the first or 8 meV in the second, and that gain is counted. One that runs out of steps may have up to 50 meV left. The size correction (after Kumagai and Oba) uses a static permittivity of 6.1 to 6.8 by axis.", "The remaining notes are on the crystal's structure and ground state.", "The gap in r²SCAN is typically 20 to 30% too narrow, by our tests."], "caution": "Some of these results are doubtful; see the notes after them.", "structure": {"cell": {"a": 5.934, "c": 7.889}, "sites": [["Cs", "3a", 0.303, 0, "1/3"], ["N", "3b", 0.3166, 0, "5/6"], ["O", "6c", 0.1087, 0.4847, 0.0524]], "relaxed_in": "r²SCAN", "starting_structure": "a calculated one from the Materials Project"}, "values": {"host_band_gap_eV": 4.29, "stable_charges": [0, -1], "further_charges_may_be_stable": true, "transition_levels": [{"charges": "0/-1", "above_valence_band_eV": 0.62, "below_conduction_band_eV": 3.68}]}, "ground_state": {"method": "r²SCAN", "program": "our DFT code", "energy_above_hull_meV_per_atom": 0, "magnetic_order": "none"}, "notes_on_the_results": {"notes": ["VASP then ran HSE06 on two of the defect's structures and on the perfect cell, with the atoms held. Those are the states that were stable in r²SCAN or might become so, and the hybrid hasn't tested any other charge. The valence-band top is the perfect cell's highest level, moved by r²SCAN's step from its k-point to the true top, and the gap of 4.3 eV is HSE06's by our DFT code.", "As the Fermi level rises through the gap, the defect's charge goes from 0 to −1. (0/−1) lies 0.62 eV above the valence-band top and 3.68 eV below the conduction-band bottom. No positive state was found to be stable in the gap (but no starting structure put a second hole into the first one's distortion).", "Counting from the valence-band top, the study from r²SCAN's energies, in the same gap, has (0/−1) at 1.94 eV. That study's energy at a charge of 0 isn't plain r²SCAN's, whose self-interaction tends to spread a carrier. The trapped hole's energy is taken from its orbital, as calculated in the same structure without that carrier.", "At a charge of −1, its 8 nearest O (at first 3.09 to 3.47 Å away) move by 0.1 to 0.3 Å outwards, and its 4 nearest N (at first 3.45 to 3.76 Å away) move about 0.15 Å outwards. At a charge of 0, with one unpaired electron and 94% of the atoms' spin on one N and two O, its 8 nearest O (at first 3.09 to 3.47 Å away) move by up to 0.3 Å outwards and 0.1 Å inwards, and its 4 nearest N (at first 3.45 to 3.76 Å away) move by up to 0.2 Å outwards and 0.3 Å inwards.", "With self-interaction taken out, the study in r²SCAN traps a hole 1.94 eV from the valence-band top, at a charge of 0. Methods can differ by half an eV or more on such a carrier, even on one structure.", "HSE06 often makes so wide a gap too narrow, by a few tenths of an eV or, in the widest, by over 2 eV, so levels may lie further from one edge or both than is given, and one just inside the true gap may be missed."]}, "run_times": {"this_property": ["Our DFT code, r²SCAN single point (12 atoms, 36 k-points): 9 s on 4 vCPUs (Intel Xeon).", "Our DFT code, HSE06 single point with band energies (12 atoms, 36 k-points, bands at 3 k-points): 27 s on 16 vCPUs (AMD EPYC).", "Our DFT code, r²SCAN single point with band energies (12 atoms, 100 k-points, bands at 4 k-points): 20 s on 4 vCPUs (Intel Xeon).", "Our DFT code, r²SCAN DFPT Γ-point phonons, permittivity and Born charges with their ground state (12 atoms, 100 k-points, further k-points of its own for the field's response): 17 s on 16 vCPUs (AMD EPYC).", "pydefect, finite-size charge corrections, 14 runs: 2 to 3 s each on 4 vCPUs, summing to 32 s.", "Its runs, timed or not, include those on the perfect crystal, and the semilocal search for the defect's structures."]}}